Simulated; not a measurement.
{"material": "amorphous As₂₈Ge₁₇Se₅₅", "family": "infrared chalcogenide glasses", "design": {"base": "Se", "second": "Ge", "second_percent": 17, "third": "As", "third_percent": 28, "fourth": null, "fourth_percent": 0}, "nominal_atomic_percent": {"As": 28.0, "Ge": 17.0, "Se": 55.0}, "method": "One cell of this glass, which learned potentials quenched from the melt and DFT then relaxed. One cell's values scatter about the glass's. The melts were cooled under a load, which was chosen to bring six trial glasses near their measured densities. So fast a quench leaves more disorder than a real glass has, and the composition may really crystallise or unmix. VASP then calculated the cells in r²SCAN+rVV10 at one k-point, without spin. A learned potential proposes how the ions follow a strain or a field, and directions in which it slides are pinned. That can leave one cell's modulus a fifth too high. The moduli are Voigt's averages, an upper bound. Neighbours are counted within 0.4 Å of the sum of their covalent radii but not across four-membered rings, and their means are over the atoms. The mean bond length averages each kind of bond's median. The formation energy is from the elements' crystals and molecules, with no correction. The electrons' responses are plain r²SCAN's. The spectrum is of independent electrons on a finer mesh, with the empty bands raised by HSE06's shift. Tauc's line is fitted where α is 100,000 to 400,000 per cm. The index is at 1550 nm, from that spectrum alone. The index leaves out the defects' absorption, below the Tauc gap or under 0.25 eV in r²SCAN. A nearly gapless cell's index can be a fifth from the others'.", "check_against_measurements": {"summary": "Against measurements on chalcogenide films and glasses, this method's mean error, and its root-mean-square error in a change, were: density 3% low and 4% (32 cases, and 1 with no value); Young's modulus 14% low and 20% (32 cases); index 7% high and 11% (18 cases); dielectric constant κ 4% high and 24% (8 cases, and 2 with no value); Tauc gap 22% low and 29% (27 cases). Over amorphous materials of all sorts, they were 1% high and 2% for 50 bond lengths, and 1% high and 13% for 53 coordination numbers. Between like materials the Tauc gap did no better than predicting no change. There were too few cases to judge dielectric constant κ. No formation energy or thermal conductivity was compared.", "properties": {"density": {"bar": "met", "least_change_taken_as_resolved": "10%"}, "Young's modulus": {"bar": "missed, with an error in a change of 20%, against a bar of 13% and 44% for predicting no change", "least_change_taken_as_resolved": "22%"}, "refractive index": {"bar": "missed, with an error in a change of 11%, against a bar of 3.5% and 22% for predicting no change", "least_change_taken_as_resolved": "13%"}, "mean bond length": {"bar": "missed, with an error in a change of 2.7% among films, against a bar of 2% and 22% for predicting no change", "least_change_taken_as_resolved": "4%"}, "mean coordination number": {"bar": "missed, with an error in a change of 13% (15% among films), against a bar of 10% and 69% for predicting no change", "least_change_taken_as_resolved": "17%"}}, "failed": {"Tauc gap, between like materials": "an error in a change of 29%, against a bar of 9% and 24% for predicting no change"}}, "atoms_in_the_cell": {"As": 28, "Ge": 17, "Se": 55}, "density_g_per_cm3": 4.349, "youngs_modulus_gpa": 18.756, "mean_coordination": 2.6, "mean_bond_length_angstrom": 2.413, "formation_energy_ev_per_atom": -0.105, "static_dielectric_constant": 10.622, "refractive_index": 2.763, "tauc_gap_ev": 1.659, "bulk_modulus_gpa": 13.465, "shear_modulus_gpa": 7.397, "electronic_dielectric_constant": 7.294, "hse06_gap_between_levels_at_gamma_ev": 1.573, "failures": [], "structure_from_the_learned_potential": {"cubic_cell_side_angstrom": 14.297, "positions_angstrom": {"As": [[7.573, 0.074, 5.542], [4.588, 3.162, 1.412], [6.64, 12.176, 10.467], [4.611, 10.137, 2.52], [6.606, 10.894, 3.759], [12.346, 0.539, 7.922], [12.686, 10.13, 12.624], [9.712, 13.839, 11.247], [7.716, 6.712, 8.434], [2.537, 3.445, 14.181], [4.638, 9.235, 9.229], [9.001, 2.85, 7.84], [5.172, 7.513, 0.518], [1.538, 10.042, 6.05], [9.988, 11.508, 10.509], [13.191, 11.841, 2.061], [6.718, 7.892, 12.858], [14.122, 8.743, 0.894], [3.257, 7.143, 9.302], [9.094, 8.337, 3.78], [0.616, 8.092, 3.175], [2.916, 1.045, 13.953], [5.28, 10.773, 12.0], [1.275, 7.227, 13.781], [3.513, 6.446, 6.979], [13.134, 14.177, 13.336], [6.09, 4.847, 8.277], [0.997, 2.769, 7.187]], "Ge": [[10.9, 4.792, 2.629], [10.597, 5.435, 9.115], [3.278, 13.208, 11.378], [12.036, 13.169, 5.107], [13.127, 3.948, 13.967], [10.127, 10.103, 5.135], [2.539, 10.602, 8.998], [4.674, 13.365, 3.965], [13.112, 6.886, 11.23], [10.847, 13.187, 13.35], [1.679, 4.817, 4.541], [7.95, 5.107, 0.536], [4.395, 2.474, 5.267], [10.184, 1.924, 0.573], [12.568, 7.794, 3.966], [3.617, 8.643, 5.941], [9.81, 12.206, 8.152]], "Se": [[12.382, 11.532, 10.622], [8.895, 6.337, 10.509], [3.455, 8.204, 13.322], [0.428, 0.458, 7.736], [7.908, 9.672, 2.176], [3.05, 11.695, 3.518], [11.855, 1.978, 13.082], [7.48, 13.699, 12.118], [12.189, 12.32, 7.408], [11.955, 5.523, 4.605], [4.786, 13.354, 9.543], [4.896, 5.584, 10.229], [13.65, 14.105, 1.365], [4.392, 12.546, 13.371], [8.493, 5.02, 2.828], [11.372, 8.153, 12.225], [0.483, 2.97, 1.08], [4.276, 8.074, 3.731], [12.216, 9.193, 5.867], [8.72, 7.162, 13.985], [8.608, 3.181, 13.61], [8.804, 10.376, 7.097], [7.217, 10.214, 13.276], [5.507, 9.537, 7.03], [6.799, 2.402, 5.363], [5.53, 13.32, 6.186], [0.596, 2.733, 4.804], [5.284, 1.56, 14.088], [3.384, 2.29, 7.414], [14.154, 12.656, 4.216], [1.594, 11.601, 10.931], [9.362, 5.572, 7.034], [8.494, 14.266, 7.922], [11.287, 2.462, 2.593], [12.641, 6.642, 8.902], [2.347, 1.058, 11.624], [0.755, 9.205, 8.208], [11.786, 5.697, 0.589], [0.822, 10.927, 0.912], [0.944, 5.824, 2.526], [3.484, 1.068, 3.529], [13.692, 4.597, 11.755], [10.949, 3.069, 9.304], [0.754, 8.185, 11.607], [6.525, 13.006, 2.54], [7.319, 3.127, 9.466], [10.836, 10.911, 14.006], [2.546, 11.977, 7.062], [11.635, 1.159, 5.695], [10.987, 8.407, 2.302], [10.239, 12.209, 3.947], [1.175, 6.139, 6.447], [9.558, 14.013, 0.901], [5.579, 5.096, 14.241], [4.053, 4.616, 4.262]]}}, "structure_relaxed_by_dft": {"cubic_cell_side_angstrom": 14.311, "positions_angstrom": {"As": [[7.663, 0.115, 5.696], [4.991, 2.802, 1.905], [6.487, 12.071, 10.465], [4.472, 10.09, 2.37], [6.53, 10.714, 3.587], [11.902, 0.959, 8.086], [12.526, 10.072, 12.541], [9.591, 13.725, 11.189], [7.65, 7.195, 7.677], [2.746, 3.096, 0.756], [4.545, 9.436, 9.159], [9.295, 3.523, 7.631], [5.224, 7.194, 0.611], [1.419, 10.295, 5.953], [9.862, 11.409, 10.327], [13.274, 11.996, 1.921], [6.611, 7.573, 12.834], [14.168, 8.639, 1.01], [3.199, 7.307, 9.232], [9.145, 8.334, 3.681], [0.604, 7.929, 3.271], [3.15, 0.744, 0.156], [5.138, 10.569, 11.938], [1.175, 7.099, 13.815], [3.424, 6.62, 6.886], [13.141, 13.973, 12.989], [6.237, 5.099, 8.186], [1.016, 2.955, 7.684]], "Ge": [[11.128, 4.669, 2.405], [10.266, 6.39, 9.758], [3.184, 13.213, 11.587], [12.003, 13.215, 5.149], [13.642, 3.956, 13.852], [10.166, 10.151, 4.984], [2.465, 10.82, 8.917], [4.792, 13.299, 4.113], [13.213, 6.943, 11.036], [10.828, 13.067, 13.227], [1.577, 4.634, 4.636], [8.084, 4.911, 0.482], [4.316, 2.339, 5.576], [10.478, 1.856, 0.347], [12.542, 7.653, 3.942], [3.46, 8.834, 5.847], [9.853, 12.214, 7.982]], "Se": [[12.261, 11.366, 10.476], [8.358, 8.077, 9.757], [3.483, 7.719, 13.35], [0.003, 0.864, 8.387], [7.939, 9.612, 2.022], [3.095, 11.703, 3.52], [12.078, 1.85, 12.822], [7.454, 13.352, 12.253], [12.167, 12.173, 7.289], [11.967, 5.374, 4.501], [4.691, 13.491, 9.754], [4.978, 5.869, 10.089], [13.881, 14.129, 0.975], [4.272, 12.249, 13.467], [8.734, 4.912, 2.733], [11.416, 7.963, 12.274], [1.041, 2.631, 2.237], [4.205, 8.089, 3.688], [12.143, 9.086, 5.815], [8.738, 6.949, 13.771], [8.74, 3.023, 13.527], [8.654, 10.61, 6.749], [7.099, 9.928, 13.134], [5.363, 9.741, 6.931], [6.714, 2.401, 5.72], [5.697, 13.201, 6.307], [0.526, 2.644, 5.354], [5.536, 1.244, 0.192], [3.366, 2.119, 7.737], [14.111, 12.909, 4.076], [1.45, 11.792, 10.835], [9.708, 5.968, 7.211], [8.576, 14.285, 8.001], [11.479, 2.329, 2.422], [12.479, 7.293, 8.848], [2.345, 1.015, 12.207], [0.721, 9.38, 8.135], [11.802, 5.485, 0.307], [0.89, 10.809, 0.971], [0.854, 5.588, 2.581], [3.489, 0.938, 3.776], [13.531, 4.669, 11.444], [11.431, 3.274, 8.716], [0.783, 8.269, 11.747], [6.569, 12.943, 2.588], [7.837, 3.884, 9.524], [10.614, 10.799, 13.846], [2.461, 12.225, 6.992], [11.535, 1.19, 5.669], [11.056, 8.348, 2.219], [10.357, 12.213, 3.766], [1.105, 6.211, 6.409], [9.701, 13.997, 0.784], [5.683, 4.77, 0.169], [3.975, 4.429, 4.461]]}}, "run_times": ["melt and quench on a learned NEP in LAMMPS, and an anneal on PET-MAD-S 1.6, 6 runs (100 atoms): 1,103 to 1,151 s each on 4 vCPUs (AMD EPYC).", "r²SCAN+rVV10 relaxation in VASP, 6 runs (100 atoms): 628 to 1,268 s each on 16 vCPUs (AMD EPYC, Intel Xeon).", "r²SCAN response to a field in VASP, 4 runs (100 atoms): 1,209 to 2,329 s each on 16 vCPUs (AMD EPYC, Intel Xeon).", "r²SCAN+rVV10 force constants in VASP, 4 runs (100 atoms): 415 to 793 s each on 16 vCPUs (AMD EPYC, Intel Xeon).", "r²SCAN+rVV10 elastic constants in VASP, 6 runs (100 atoms): 778 to 972 s each on 16 vCPUs (AMD EPYC, Intel Xeon).", "HSE06 levels in VASP, 4 runs (100 atoms): 146 to 194 s each on 16 vCPUs (AMD EPYC, Intel Xeon).", "r²SCAN optical spectrum in VASP, 4 runs (100 atoms): 339 to 543 s each on 16 vCPUs (AMD EPYC, Intel Xeon)."]}